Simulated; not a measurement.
{"formula": "Ba4BiSbAt2", "space_group": "P2/m", "property": "Bader charges", "method": {"name": "r²SCAN+rVV10, with Bader's analysis of the density", "program": "our DFT code", "known_error": "In our tests on over 100 crystals, our DFT code's and VASP's mean charges of an element differed by 0.01 e in the median, and by about 0.3 e at most, in perchlorates, where our DFT code's match a calculation with all the electrons."}, "notes": ["A Bader charge is not an oxidation state: in a salt it's usually smaller, and in an alloy it also counts how the atoms share the space.", "Our own script averages the atoms' charges, and gives any maximum of the density on a bond between two like atoms of a non-metal or metalloid to those atoms.", "The values leave out spin–orbit coupling.", "The remaining notes are on the crystal's structure and ground state.", "Nearly all the compounds of At from which the hull is built are copies of like elements' compounds, so a missing competing phase is likelier than usual.", "Spin–orbit coupling, left out unless a result names it, is strong in At. In our r²SCAN tests it raised four astatides' formation energies by 0.2 eV per At atom, lowered KAtF₄'s by as much, and narrowed the astatides' gaps by up to 0.9 eV.", "The ground state's two gaps alone don't show whether spin–orbit coupling has inverted the bands.", "Without spin–orbit coupling, the gap in r²SCAN+rVV10 of a compound of Pb, Bi or Po can be far wider than the real one, as it is in PbTe and Bi₂Te₃.", "With spin–orbit coupling a gap in r²SCAN+rVV10 is usually too narrow, unless the bands are inverted, so it needn't be nearer the real one than the gap without."], "values": {"mean_charges_e": {"Ba": 1.33, "Bi": -1.81, "Sb": -1.86, "At": -0.82}, "mean_basin_volumes_Å3": {"Ba": 31.9, "Bi": 62.5, "Sb": 60.8, "At": 62.8}}, "structure": {"cell": {"a": 8.858, "b": 5.1, "c": 8.835, "beta": 109.42}, "sites": [["Ba", "2m", 0.2144, 0, 0.7359], ["Ba", "2n", 0.2156, 0.5, 0.2408], ["Bi", "1a", 0, 0, 0], ["Sb", "1f", 0, 0.5, 0.5], ["At", "1e", 0.5, 0.5, 0], ["At", "1g", 0.5, 0, 0.5]], "relaxed_in": "r²SCAN+rVV10", "starting_structure": "a guess, made by putting other elements into another crystal's structure, with its cell estimated from like compounds, by learned potentials and a fit to DFT's volumes"}, "ground_state": {"method": "r²SCAN+rVV10", "program": "our DFT code", "energy_above_hull_meV_per_atom": 0, "magnetic_order": "none"}, "run_times": {"this_property": ["Our DFT code, r²SCAN+rVV10 single point with Bader charges (8 atoms, 120 k-points): 66 s on 4 vCPUs (Intel Xeon)."]}}